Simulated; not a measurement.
{"formula": "ZrCrB", "space_group": "P4/nmm", "property": "altermagnetism and spin splitting", "method": {"name": "r²SCAN", "program": "dft", "known_error": "Its classing of a given order agreed with a second analysis for all 137 antiferromagnets in our tests, so it is as sure as the calculated order and structure."}, "notes": ["In the calculated order, spins are opposed in all of the Cr–Cr pairs at 2.38 Å and in none at 3.37 Å. The real crystal's pattern can be another.", "The remaining notes are on the crystal's structure and ground state.", "r²SCAN puts the magnetic metals Cr, Fe and Co too low in energy beside many of their compounds, so one that has been made can seem unstable, most of all where that element is among its competing phases."], "caution": "The crystal's structure or ground state is in some doubt; see the notes after the results.", "structure": {"origin_choice": 2, "cell": {"a": 3.372, "c": 6.779}, "sites": [["Zr", "2c", 0.25, 0.25, 0.3521], ["Cr", "2a", 0.75, 0.25, 0], ["B", "2c", 0.25, 0.25, 0.7784]], "relaxed_in": "r²SCAN", "starting_structure": "a calculated one from the Alexandria database"}, "values": {"is_altermagnet": false, "largest_spin_moment_within_a_sphere_μB": 0.24}, "ground_state": {"method": "r²SCAN", "program": "dft", "energy_above_hull_meV_per_atom": 136, "magnetic_order": "antiferromagnetic", "kind_of_order_is_decided_in_this_method": false}, "notes_on_the_results": {"notes": ["It isn't an altermagnet, since an inversion takes one spin's atoms to the other's, which makes the two spins' bands the same at every k-point. None of the orders that were searched is one.", "The remaining notes are on the crystal's structure and ground state.", "The magnetic order is undecided, since the lowest states are too close to rank with confidence. DFT often gives a metal weak moments that the real one lacks, so this one's may not be real."]}}